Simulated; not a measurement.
{"formula": "Rh2HfAl", "space_group": "I4/mmm", "property": "optical response and colour of a metal", "method": {"name": "r²SCAN", "program": "dft", "known_error": "In our tests on 21 metals, its reflectance near 633 nm missed the measured one by 4 percentage points in the median, but by 19 to 28 in copper, TiN and AuAl₂, and in an earlier test by 38 in VN."}, "notes": ["The spectrum is that of independent particles, without local fields or spin–orbit coupling. The free electrons' damping isn't calculated, but taken as 0.1 eV. The transitions between bands are smeared by 0.1 eV, and their lifetimes, which would smooth peaks and dips, are left out.", "A reflectance is a flat surface's at normal incidence, and the colour is that of its mirror reflection in daylight. They and ε are means over polarisations. The film is free-standing and has that mean ε, and the sunlight is AM1.5G. The sphere is far smaller than the wavelength, and a value for a range is a mean over photon energy. The dip is the lowest clear local minimum from 390 to 750 nm, and its place is only rough.", "The lowest plasmon is taken as the first energy at which ε₁ rises through zero with an ε₂ under 2, or under 5 if that zero is sharp. The strongest peak of energy loss can lie far higher. Over 8 eV ε₁ often grazes zero, so the plasmon can be many eV wide, and another zero could have counted. Its energy hasn't been tested against measurement."], "caution": "Some of these results are doubtful; see the notes after them.", "structure": {"cell": {"a": 4.259, "c": 6.759}, "sites": [["Rh", "4d", 0, 0.5, 0.25], ["Hf", "2a", 0, 0, 0], ["Al", "2b", 0, 0, 0.5]], "relaxed_in": "r²SCAN", "starting_structure": "a calculated one from the Open Quantum Materials Database"}, "values": {"unscreened_plasma_energy_of_free_electrons_eV": 4.82, "least_unscreened_plasma_energy_over_polarisations_eV": 2.03, "polarisation_of_plasmon_and_onset": "along c", "lowest_plasmon_eV": 17.25, "interband_onset_eV": null, "reflectance_percent": {"450 nm": 36, "550 nm": 44, "633 nm": 54, "650 nm": 56}, "permittivity_at_633_nm": {"ε1": 6.0, "ε2": 19}, "dip_in_reflectance": {"wavelength_nm": 440, "reflectance_percent": 36}, "interband_ε2": {"0.5 eV": 12, "0.75 eV": 13, "1 eV": 15, "1.25 eV": 18, "1.5 eV": 17, "2 eV": 18, "3 eV": 11, "5 eV": 14}, "colour_CIELAB": {"L*": 73, "a*": 4, "b*": 9, "C*": 10}, "sunlight_absorbed_by_an_opaque_piece_percent": 45, "daylight_through_a_10_nm_film_percent": 27, "width_of_hyperbolic_range_eV": 0.71, "absorption_of_a_small_sphere_in_water_um2_per_um3": {"400 to 700 nm": 16, "700 to 1350 nm": 3.5}, "mean_interband_ε2_from_800_to_2500_nm": 15}, "ground_state": {"method": "r²SCAN", "program": "dft", "energy_above_hull_meV_per_atom": 0, "magnetic_order": "none"}, "notes_on_the_results": {"notes": ["The free electrons' plasma energy is 4.82 eV (2.0 across c and 7.8 along c). The plasmon is given for light polarised along c, where the crystal conducts best. That polarisation's ε₁ first rises through zero at 2.17 eV, but with an ε₂ of 4.9 that is too damped to count as a plasmon. With such a loss a zero counts only if its width is under a fifth of its energy, and this one's width is 0.62 eV. The lowest zero that is sharp, or has little loss, is the plasmon at 17.25 eV.", "Up to 8 eV, the mean ε₂ of the transitions between bands has local peaks of 18 at 2.0 eV, 14 at 3.7 eV and 14 at 5.1 eV. For light polarised along c, the ε₂ of the transitions between bands is already over 1 at 0.3 eV, the lowest energy that is looked at, so no onset is given. A clear window, in which it stays under 1 just above the plasmon, is looked for only where the plasmon lies under 5 eV.", "At 633 nm, by axis, ε is 11 + 26i across c and −3.9 + 4.4i along c.", "Between 0.5 and 5 eV, a small sphere of it in water absorbs with its most prominent peak at 1.98 eV, where its cross-section for each volume is 20 μm² per μm³ and ε is −3.4 + 4.5i for the polarisation that absorbs most. By 5 eV that cross-section has risen further, to 32. The sphere's plasmon needs ε₁ near −3.5 and a small ε₂.", "From 0.55 eV to 1.26 eV the crystal is hyperbolic: ε₁ is negative for one polarisation and positive for another, and in both larger in size than ε₂. The loss matters least at 0.78 eV, where ε is 23 + 18i across c and −82 + 17i along c. Its lower end is set by the positive ε₁, and just beyond it ε is 18 + 18i across c. Its upper end is set by the positive ε₁, and just beyond it ε is 21 + 21i across c.", "Its free electrons move almost only along one direction. Such a metal often opens a gap by a Peierls distortion, which needs a larger cell or less symmetry than the relaxation allows."]}, "run_times": {"this_property": ["r²SCAN single point with independent-particle optics (4 atoms, 10×10×10 k-mesh, 35 empty bands): 4.1 min on 4 vCPUs (AMD EPYC)."]}}